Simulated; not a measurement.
{"formula": "CoRu5Al6", "space_group": "Immm", "property": "relaxed structure and formation energy", "method": {"name": "r²SCAN", "program": "dft", "known_error": "On magnetic metals in our tests, it missed measured formation enthalpies by 0.08 eV per atom and volumes by 2% on average. Its competing phases and elements may have used any of our builds. Put on one zero, their energies agreed within 0.13 meV per atom in nine of ten, but about one magnetic run in fifty ended in another state."}, "notes": ["A learned potential took the relaxation's first steps, and DFT finished it. No distortion of lower symmetry was looked for, except any that an order of spins or orbitals brings, so the crystal may be unstable against one.", "The hull is built from a list of measured and predicted phases of these elements, in the same method. Most of those were relaxed by a learned potential and then loosely by DFT, which in a few left the potential's cell as it was.", "In our tests the cohesive energies of 22 transition metals missed by 0.4 eV per atom on average, and a compound carries its elements' errors in proportion.", "The states at the Fermi level are averaged over about 0.1 eV.", "A label such as Ru1 counts that element's sites, in the structure's order.", "The formation energy is relative to ferromagnetic fcc Co (lower in r²SCAN than its usual form), hcp Ru and fcc Al.", "Our list of phases has no other structure of this formula, so none was compared.", "r²SCAN puts the magnetic metals Cr, Fe and Co too low in energy beside many of their compounds, so one that has been made can seem unstable, most of all where that element is among its competing phases. In our tests, the formation energies of CoSb, Co₂P, Zr₂Co, HfCo₂, FeGe, FeSi and Cr₃Si lay about 0.1 to 0.2 eV per atom above measured ones, but those of Pt's alloys with Cr or Fe (CrPt₃, FePt, FePt₃ and Fe₃Pt) lay about as far below."], "caution": "Some of these results are doubtful; see the notes after them.", "structure": {"cell": {"a": 4.185, "b": 5.95, "c": 12.546}, "sites": [["Co", "2a", 0, 0, 0], ["Ru", "2d", 0.5, 0, 0.5], ["Ru", "4i", 0, 0, 0.334], ["Ru", "4j", 0.5, 0, 0.1639], ["Al", "4h", 0, 0.2524, 0.5], ["Al", "8l", 0, 0.2484, 0.1663]], "relaxed_in": "r²SCAN", "before_relaxation": {"source": "a calculated one from the Alexandria database", "space_group": "Immm", "cell": {"a": 4.221, "b": 5.98, "c": 12.639}, "sites": [["Co", "2a", 0, 0, 0], ["Ru", "2d", 0.5, 0, 0.5], ["Ru", "4i", 0, 0, 0.3335], ["Ru", "4j", 0.5, 0, 0.1646], ["Al", "4h", 0, 0.2531, 0.5], ["Al", "8l", 0, 0.2482, 0.1654]]}}, "values": {"formation_energy_eV_per_atom": -0.68, "energy_above_hull_meV_per_atom": 9, "cohesive_energy_eV_per_atom": 5.49, "band_gap_eV": 0.0, "states_at_fermi_level_per_eV_per_atom": 0.79, "unenhanced_sommerfeld_coefficient_mJ_per_K2_per_mol_of_atoms": 1.85, "density_g_per_cm3": 7.72, "volume_Å3_per_atom": 13.02, "magnetic_order": "antiferromagnetic", "kind_of_order_is_decided_in_this_method": true, "net_moment_μB_per_formula_unit": 0.0, "dimensions_of_bonding": 3, "is_polar": false, "nearest_neighbours_Å": {"Ru–Al": 2.53, "Co–Al": 2.56}, "neighbours": {"Co": "8 Al at 2.56 Å and 6 Ru (4 at 2.93 and 2 at 2.97 Å)", "Ru1": "8 Al (4 at 2.57 and 4 at 2.58 Å), 4 Ru at 2.95 Å and 2 Co at 2.97 Å", "Ru2": "8 Al at 2.57 Å and 6 Ru (2 at 2.95, 2 at 2.98 and 2 at 2.99 Å)", "Ru3": "8 Al (2 at 2.53, 4 at 2.56 and 2 at 2.60 Å), 2 Co at 2.93 Å and 4 Ru (2 at 2.98 and 2 at 2.99 Å)", "Al1": "6 Ru (2 at 2.53, 2 at 2.57 and 2 at 2.58 Å), 2 Co at 2.56 Å and 6 Al (5 at 2.95 and 1 at 3.00 Å)", "Al2": "1 Co at 2.56 Å, 7 Ru (2 at 2.56, 4 at 2.57 and 1 at 2.60 Å) and 6 Al at 2.95 to 2.99 Å"}, "lowest_mixture_of_other_formulas": [{"formula": "RuAl", "space_group": "Pm-3m", "share_of_atoms": 0.667, "formation_energy_eV_per_atom": -0.712, "structure_is_from": "the Materials Project"}, {"formula": "CoRuAl2", "space_group": "Fm-3m", "share_of_atoms": 0.333, "formation_energy_eV_per_atom": -0.642, "structure_is_from": "the Materials Project"}], "energy_above_that_mixture_meV_per_atom": 9}, "notes_on_the_results": {"notes": ["The relaxed crystal is itself among the listed phases, one from Alexandria.", "Only some starts reach its moments, and DFT often gives such a metal moments that the real one lacks, so this one's may not be real."]}, "run_times": {"relaxation_and_ground_state": ["The learned potential PET-OMat, first guess at the structure, which DFT may not use (12 atoms): 13 s on 4 vCPUs (AMD EPYC).", "r²SCAN single point, 10 runs (12 atoms): from 8 s (192 k-points, light settings) to 30 s (576 k-points) on 4 vCPUs (AMD EPYC), summing to 2.6 min.", "r²SCAN single point, 5 runs (24 atoms, spin-polarised): from 14 s (96 k-points, light settings) to 51 s (288 k-points) on 16 vCPUs (AMD EPYC), summing to 2.1 min.", "r²SCAN relaxation, 5 runs (spin-polarised): from 20 s (12 atoms, 243 k-points, 5 steps) to 42 s (24 atoms, 5×5×5 k-mesh, 4 steps) on 16 vCPUs (AMD EPYC), summing to 2.2 min.", "r²SCAN single point with band energies (24 atoms, 288 k-points, bands at 241 k-points, spin-polarised): 2.1 min on 16 vCPUs (AMD EPYC).", "Together these used 1.9 vCPU-hours."]}}